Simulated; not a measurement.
{"material": "Pm-3m NdHg(100) on I4/mcm Ta₂Si(211)", "family": "joints between two conductors", "design": {"substrate": "Ta2Si", "film": "NdHg", "fit": 1}, "method": "One abrupt interface between two stoichiometric slabs in vacuum, at 0 K, with the film strained to the substrate. Indices are on the axes of each space group's standard setting. Each crystal was relaxed beforehand in r²SCAN+rVV10 in VASP. The learned potential PET-MAD ranked its faces and endings, and with D3 chose the arrangement, and but for magnetic metals and some other magnets set the film's thinning and inner displacements and each slab's far face, which DFT holds as they are. r²SCAN+rVV10 in our DFT code (PAW, 480 eV, dipole correction) relaxed up to 6 Å on each side of the interface, and the same atoms of each slab alone, for up to three pairs of endings. The values are those of the pair with the highest work of separation less the cost of its two cuts, which is the potential's less what the bare slabs gain in DFT.", "check_against_measurements": {"summary": "The works were compared with published values for 30 pairs. The 6 pairs of solid elements, whose values rest on estimated surface energies, were 0.27 J/m² off (root mean square), but the 24 of a metal on a carbide, nitride or boride, mostly measured as liquid drops and then raised by 28% (the median by which the solid metals' calculated surface energies exceed their liquids' measured surface tensions), were 1.3 J/m² too high on average, and their differences hardly beat predicting none (1.15 against 1.26 J/m²). The work functions of 41 faces, nearly all of elements, were 0.31 eV off, and 0.11 eV too low on average. Works between other compounds, and the distance, are unchecked. About a fifth of the library was added after this comparison: most of its magnets, ordered alloys and semimetals, every crystal of over 24 atoms, and those with Pr, Nd or a noble gas.", "properties": {"work of separation": {"bar": "missed, with an error in a change of 1.18 J/m², against a bar of 0.45 and 1.44 for predicting no change", "least_change_taken_as_resolved": "1.45 J/m²"}, "contact potential": {"bar": "missed, with an error in a change of 0.41 eV, against a bar of 0.30 and 0.82 for predicting no change", "least_change_taken_as_resolved": "0.45 eV"}}}, "warnings": ["The 4f electrons of Nd are held in the core, as for a trivalent atom, by pslibrary's PAW files with an added f projector that was set by agreement with VASP.", "Nothing tests how far the two crystals would react in time, or whether this interface could be grown. Other faces, endings or oxygen contents can give very different values."], "substrate": {"formula": "Ta2Si", "space_group": "I4/mcm", "lattice_lengths_A": [6.152, 6.152, 5.042], "face": "(211)", "cells_in_the_ending": 1, "outer_planes_before_relaxing": "TaSi, Ta₂ at 0.6 Å, TaSi at 1.1 Å, TaSi at 2.5 Å", "on_the_relaxed_bare_face": "each element's outermost atom lies at a depth of 0.0 Å for Si and 0.5 Å for Ta", "bare_work_function_eV": 4.46}, "film": {"formula": "NdHg", "space_group": "Pm-3m", "lattice_lengths_A": [3.8, 3.8, 3.8], "face": "(100)", "cells_in_the_ending": 1, "outer_planes_before_relaxing": "Nd, Hg at 1.9 Å", "on_the_relaxed_bare_face": "each element's outermost atom lies at a depth of 0.0 Å for Nd and 1.6 Å for Hg", "note": "The lattice lengths are the unstrained crystal's, and the bare levels the strained film's.", "bare_work_function_eV": 3.14}, "fit": "8 cells of NdHg(100) on 3 of Ta₂Si(211), with [01-2] along [11-3], in 118.5 Å² and 154 atoms; the film is strained by +3.4% and −0.8% in the plane and −2.5% along its normal", "values": {"work_of_separation_J_per_m2": 3.02, "shortest_distance_across_A": 2.92, "contact_potential_eV": -1.32}, "standard_errors": {}, "definitions": {"work_of_separation_J_per_m2": "The energy to part the interface into two relaxed slabs, with the film still strained.", "shortest_distance_across_A": "The shortest distance between an atom of the substrate and one of the film.", "contact_potential_eV": "The film's work function less the substrate's, on the bare faces that join."}, "search": ["the learned potential PET-MAD, with D3's dispersion, relaxed 32 placings of 2 pairs of endings, and has a work of separation of 3.11 J/m² for this one", "Ta₂Si ends, before relaxing and in one cell of its face, in TaSi, Ta₂ at 0.6 Å, TaSi at 1.1 Å, TaSi at 2.5 Å", "NdHg ends, before relaxing and in one cell of its face, in Nd, Hg at 1.9 Å", "the potential has no spin, and was given La in place of Nd"], "other_endings": ["in the same DFT with NdHg ending in Hg, Nd at 1.9 Å, which ranks 0.57 J/m² behind: contact potential −0.22 eV and work of separation 2.51 J/m², with a bare work function of 4.24 eV for NdHg and Hg–Si nearest across (its joined cell's furthest atom, of Hg, moved 0.71 Å)"], "bonding": "shortest distance across 2.92 Å (Nd–Si, the film's atom first); contacts within 1.17 times their covalent radii and 0.7 Å of both atoms' shortest: Nd–Si 10.1 per nm² at 2.92–3.48 Å, Nd–Ta 16.0 per nm² at 3.02–3.63 Å", "structure": {"cell_A": [[3.792, 7.858, 0.0], [-11.292, 7.858, 0.0], [0.0, 0.0, 40.32]], "symbols": "Si Ta Ta Ta Ta Si Si Ta Ta Ta Ta Si Si Ta Ta Ta Ta Si Si Ta Ta Ta Ta Si Si Ta Ta Ta Ta Si Si Ta Ta Ta Ta Si Si Ta Ta Ta Ta Si Si Ta Ta Ta Ta Si Si Ta Ta Ta Ta Si Si Ta Ta Ta Ta Si Si Ta Ta Ta Ta Si Si Ta Ta Ta Ta Si Si Ta Ta Ta Ta Si Si Ta Ta Ta Ta Si Si Ta Ta Ta Ta Si Hg Nd Hg Nd Hg Nd Hg Nd Hg Nd Hg Nd Hg Nd Hg Nd Hg Nd Hg Nd Hg Nd Hg Nd Hg Nd Hg Nd Hg Nd Hg Nd Hg Nd Hg Nd Hg Nd Hg Nd Hg Nd Hg Nd Hg Nd Hg Nd Hg Nd Hg Nd Hg Nd Hg Nd Hg Nd Hg Nd Hg Nd Hg Nd", "substrate_atoms": 90, "positions_from_the_learned_potential_A": [[-8.15, 7.55, 6.87], [-5.6, 11.07, 7.39], [-6.95, 5.21, 7.66], [-5.71, 8.03, 7.7], [-3.15, 9.95, 8.01], [-5.66, 13.62, 7.97], [-6.89, 11.78, 9.45], [-8.14, 7.49, 9.58], [-5.66, 9.54, 9.96], [-4.4, 12.28, 10.03], [-6.92, 14.23, 10.34], [-3.13, 9.98, 10.6], [-4.38, 8.16, 11.8], [-6.85, 11.79, 12.02], [-8.15, 5.94, 12.39], [-1.85, 8.59, 12.44], [-4.43, 10.61, 12.78], [-6.87, 14.23, 13.0], [-3.09, 12.41, 14.21], [-4.32, 8.15, 14.44], [-1.83, 10.11, 14.78], [-5.61, 12.86, 14.85], [-6.9, 7.03, 15.25], [-4.36, 10.6, 15.37], [-5.55, 8.77, 16.73], [-3.07, 12.47, 16.8], [-5.56, 14.27, 17.13], [-3.04, 9.4, 17.24], [-5.7, 11.28, 17.45], [-6.91, 7.0, 18.01], [1.9, 7.55, 6.87], [0.67, 3.21, 7.39], [-8.19, 13.06, 7.66], [-10.73, 8.03, 7.7], [-8.18, 9.95, 8.01], [0.6, 5.76, 7.97], [-0.63, 3.93, 9.45], [1.91, 7.49, 9.58], [0.61, 1.69, 9.96], [1.86, 4.42, 10.03], [-0.66, 6.38, 10.34], [-8.16, 9.98, 10.6], [-9.4, 8.16, 11.8], [-0.58, 3.93, 12.02], [1.91, 5.94, 12.39], [-6.88, 8.59, 12.44], [-9.46, 10.61, 12.78], [-0.61, 6.37, 13.01], [-8.13, 12.42, 14.19], [-9.34, 8.15, 14.45], [-6.87, 10.14, 14.77], [0.66, 5.03, 14.9], [3.16, 7.06, 15.24], [-9.4, 10.61, 15.38], [-10.56, 8.76, 16.76], [-8.13, 12.48, 16.73], [0.71, 6.44, 17.31], [-8.03, 9.39, 17.2], [0.62, 3.4, 17.52], [3.22, 7.03, 17.94], [-3.12, 7.55, 6.87], [-4.36, 3.21, 7.39], [-1.92, 5.21, 7.66], [-0.68, 8.03, 7.7], [-1.91, 2.09, 8.01], [-4.43, 5.76, 7.97], [-1.87, 11.78, 9.45], [-3.11, 7.49, 9.58], [-0.63, 9.54, 9.96], [-3.17, 4.42, 10.03], [-5.68, 6.38, 10.34], [-1.9, 2.12, 10.6], [0.65, 8.16, 11.8], [-5.61, 3.93, 12.02], [-3.12, 5.94, 12.39], [-0.62, 0.73, 12.44], [-3.19, 2.75, 12.78], [-5.64, 6.37, 13.0], [-1.85, 4.55, 14.21], [0.71, 8.14, 14.45], [-0.6, 2.26, 14.8], [-4.36, 4.98, 14.85], [-1.87, 7.04, 15.24], [-3.11, 2.73, 15.38], [-0.52, 8.75, 16.77], [-1.85, 4.6, 16.77], [-4.34, 6.47, 17.08], [-1.8, 1.53, 17.29], [-4.44, 3.42, 17.44], [-1.93, 7.0, 17.94], [-6.75, 10.65, 33.45], [-4.87, 8.69, 31.65], [-6.75, 10.67, 29.69], [-4.88, 8.7, 27.71], [-6.76, 10.66, 25.85], [-4.83, 8.6, 23.81], [-6.8, 10.56, 22.0], [-5.13, 8.86, 19.75], [-6.74, 14.58, 33.45], [-4.86, 12.62, 31.65], [-6.74, 14.6, 29.69], [-4.87, 12.63, 27.71], [-6.75, 14.59, 25.85], [-4.86, 12.52, 23.8], [-6.66, 14.43, 21.99], [-4.23, 12.36, 19.87], [0.77, 2.8, 33.45], [-8.64, 8.69, 31.65], [0.77, 2.81, 29.69], [-8.65, 8.7, 27.71], [0.76, 2.81, 25.85], [-8.73, 8.75, 23.85], [0.83, 3.0, 21.81], [-9.4, 8.51, 19.7], [0.78, 6.72, 33.45], [-8.63, 12.62, 31.65], [0.78, 6.74, 29.69], [-8.64, 12.63, 27.71], [0.77, 6.73, 25.85], [-8.68, 12.68, 23.84], [0.65, 6.46, 21.75], [-8.19, 12.43, 19.77], [-3.0, 2.8, 33.45], [-1.12, 0.83, 31.65], [-3.0, 2.81, 29.69], [-1.13, 0.84, 27.71], [-3.01, 2.81, 25.85], [-1.06, 0.83, 23.82], [-3.15, 2.98, 22.05], [2.45, 8.67, 20.42], [-2.99, 6.72, 33.45], [-1.11, 4.76, 31.65], [-2.99, 6.74, 29.69], [-1.12, 4.77, 27.71], [-3.0, 6.73, 25.85], [-1.19, 4.75, 23.85], [-2.75, 6.95, 21.84], [-1.26, 4.61, 19.83], [-2.98, 10.65, 33.45], [-1.1, 8.69, 31.65], [-2.98, 10.67, 29.69], [-1.11, 8.7, 27.71], [-2.99, 10.66, 25.85], [-0.92, 8.65, 23.9], [-2.83, 10.47, 22.02], [-0.83, 9.01, 19.84], [-6.76, 6.72, 33.45], [-4.88, 4.76, 31.65], [-6.76, 6.74, 29.69], [-4.89, 4.77, 27.71], [-6.77, 6.73, 25.85], [-5.04, 4.89, 23.8], [-7.01, 6.93, 21.84], [-4.8, 5.28, 19.99]], "relaxed_positions_A": [[-8.15, 7.55, 6.87], [-5.6, 11.07, 7.39], [-6.95, 5.21, 7.66], [-5.71, 8.03, 7.7], [-3.15, 9.95, 8.01], [-5.66, 13.62, 7.97], [-6.89, 11.78, 9.45], [-8.14, 7.49, 9.58], [-5.66, 9.54, 9.96], [-4.4, 12.28, 10.03], [-6.92, 14.23, 10.34], [-3.13, 9.98, 10.6], [-4.38, 8.16, 11.8], [-6.85, 11.79, 12.02], [-8.15, 5.94, 12.39], [-1.85, 8.59, 12.44], [-4.4, 10.58, 12.8], [-6.88, 14.22, 13.0], [-3.09, 12.38, 14.22], [-4.34, 8.11, 14.44], [-1.82, 10.09, 14.84], [-5.6, 12.82, 14.84], [-6.9, 6.99, 15.29], [-4.35, 10.56, 15.39], [-5.56, 8.71, 16.76], [-3.13, 12.42, 16.8], [-5.58, 14.22, 17.17], [-3.09, 9.35, 17.26], [-5.73, 11.21, 17.45], [-6.95, 6.92, 18.06], [1.9, 7.55, 6.87], [0.67, 3.21, 7.39], [-8.19, 13.06, 7.66], [-10.73, 8.03, 7.7], [-8.18, 9.95, 8.01], [0.6, 5.76, 7.97], [-0.63, 3.93, 9.45], [1.91, 7.49, 9.58], [0.61, 1.69, 9.96], [1.86, 4.42, 10.03], [-0.66, 6.38, 10.34], [-8.16, 9.98, 10.6], [-9.4, 8.16, 11.8], [-0.58, 3.93, 12.02], [1.91, 5.94, 12.39], [-6.88, 8.59, 12.44], [-9.44, 10.58, 12.79], [-0.61, 6.35, 13.0], [-8.13, 12.4, 14.2], [-9.38, 8.12, 14.46], [-6.86, 10.12, 14.81], [0.65, 5.0, 14.89], [3.16, 7.03, 15.26], [-9.4, 10.57, 15.39], [-10.58, 8.73, 16.85], [-8.16, 12.44, 16.74], [0.69, 6.36, 17.38], [-8.06, 9.31, 17.19], [0.64, 3.38, 17.54], [3.2, 6.97, 17.96], [-3.12, 7.55, 6.87], [-4.36, 3.21, 7.39], [-1.92, 5.21, 7.66], [-0.68, 8.03, 7.7], [-1.91, 2.09, 8.01], [-4.43, 5.76, 7.97], [-1.87, 11.78, 9.45], [-3.11, 7.49, 9.58], [-0.63, 9.54, 9.96], [-3.17, 4.42, 10.03], [-5.68, 6.38, 10.34], [-1.9, 2.12, 10.6], [0.65, 8.16, 11.8], [-5.61, 3.93, 12.02], [-3.12, 5.94, 12.39], [-0.62, 0.73, 12.44], [-3.17, 2.72, 12.81], [-5.65, 6.36, 13.0], [-1.85, 4.53, 14.21], [0.68, 8.11, 14.45], [-0.6, 2.25, 14.84], [-4.36, 4.97, 14.84], [-1.86, 6.99, 15.25], [-3.12, 2.7, 15.39], [-0.55, 8.69, 16.83], [-1.86, 4.54, 16.78], [-4.39, 6.4, 17.15], [-1.85, 1.46, 17.25], [-4.46, 3.38, 17.44], [-1.93, 6.93, 17.92], [-6.79, 10.64, 33.11], [-4.91, 8.68, 31.31], [-6.79, 10.66, 29.35], [-4.92, 8.69, 27.36], [-6.8, 10.65, 25.51], [-4.89, 8.67, 23.66], [-6.79, 10.59, 21.92], [-5.24, 8.75, 19.75], [-6.78, 14.57, 33.11], [-4.9, 12.61, 31.31], [-6.78, 14.58, 29.35], [-4.91, 12.62, 27.36], [-6.79, 14.58, 25.51], [-4.94, 12.61, 23.62], [-6.85, 14.5, 22.0], [-4.34, 12.38, 19.88], [0.73, 2.78, 33.11], [-8.68, 8.68, 31.31], [0.73, 2.8, 29.35], [-8.69, 8.69, 27.36], [0.72, 2.79, 25.51], [-8.73, 8.78, 23.61], [0.87, 2.91, 21.54], [-9.24, 8.3, 19.78], [0.74, 6.71, 33.11], [-8.67, 12.61, 31.31], [0.74, 6.73, 29.35], [-8.68, 12.62, 27.36], [0.73, 6.72, 25.51], [-8.75, 12.59, 23.68], [0.71, 6.56, 21.77], [-8.21, 12.44, 19.8], [-3.04, 2.78, 33.11], [-1.16, 0.82, 31.31], [-3.04, 2.8, 29.35], [-1.17, 0.83, 27.36], [-3.05, 2.79, 25.51], [-1.12, 0.85, 23.68], [-3.14, 2.92, 21.93], [2.41, 8.72, 20.26], [-3.03, 6.71, 33.11], [-1.15, 4.75, 31.31], [-3.03, 6.73, 29.35], [-1.16, 4.76, 27.36], [-3.04, 6.72, 25.51], [-1.17, 4.72, 23.64], [-2.94, 6.86, 21.89], [-1.16, 4.74, 19.89], [-3.02, 10.64, 33.11], [-1.14, 8.68, 31.31], [-3.02, 10.66, 29.35], [-1.15, 8.69, 27.36], [-3.03, 10.65, 25.51], [-1.01, 8.61, 23.7], [-2.94, 10.51, 22.0], [-1.12, 8.93, 19.89], [-6.8, 6.71, 33.11], [-4.92, 4.75, 31.31], [-6.8, 6.73, 29.35], [-4.93, 4.76, 27.36], [-6.81, 6.72, 25.51], [-4.99, 4.8, 23.65], [-6.93, 6.86, 21.87], [-4.82, 5.12, 20.03]], "largest_force_eV_per_A": 0.034}, "run_times": ["structure search with the learned potential PET-MAD and D3 (154 atoms): 157 s on 16 vCPUs (Intel Xeon).", "r²SCAN+rVV10 relaxation of a slab in our DFT code, 3 runs (90 to 154 atoms): 129 to 1,201 s each on 16 vCPUs (AMD EPYC).", "r²SCAN+rVV10 single point of a slab in our DFT code, 2 runs (154 atoms): 497 to 566 s each on 60 vCPUs (Intel Xeon).", "r²SCAN+rVV10 single point of a slab in our DFT code (90 atoms): 256 s on 16 vCPUs (Intel Xeon).", "r²SCAN+rVV10 relaxation of a slab in our DFT code (64 atoms): 340 s on 16 vCPUs (AMD EPYC).", "r²SCAN+rVV10 single point of a slab in our DFT code, 2 runs (64 atoms): 416 to 422 s each on 16 vCPUs (AMD EPYC).", "r²SCAN+rVV10 relaxation of a slab in our DFT code (64 atoms): 1,173 s on 16 vCPUs (Intel Xeon)."]}